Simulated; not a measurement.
{"material": "amorphous Al₉₂Sc₈ oxide", "nominal_atomic_percent": {"Al": 36.8, "O": 60.0, "Sc": 3.2}, "how_its_cells_were_made": "The learned potential PET-MAD-S 1.6 cooled 6 melts of about 100 atoms (starting temperature 3100 to 3300 K) at 69 to 73 K/ps, with its pressure corrected to DFT's, to 45% of their starting temperature, and then to 300 K in a few ps. VASP, in r²SCAN+rVV10 without spin, then relaxed each glass's atoms and volume at 0 K. Springs kept the hot anions from pairing. So fast a quench leaves more disorder than a real glass has, and the composition may really crystallise or unmix.", "cell": "Number 6 of 6. One cell's values scatter about the glass's.", "atoms_in_the_cell": {"Al": 37, "O": 60, "Sc": 3}, "structure": {"method": "A learned potential's quench, last relaxed in r²SCAN+rVV10 by our DFT code.", "cubic_cell_side_angstrom": 10.264, "positions_angstrom": {"Al": [[9.84, 8.09, 2.89], [7.98, 5.52, 3.37], [2.52, 9.97, 3.97], [2.19, 5.55, 9.74], [0.38, 4.88, 2.16], [2.2, 6.72, 3.92], [4.98, 4.53, 9.94], [6.38, 8.48, 1.03], [3.95, 0.33, 6.17], [8.33, 0.34, 5.3], [4.12, 10.19, 1.05], [4.48, 3.46, 7.15], [6.14, 3.85, 2.29], [10.1, 7.28, 0.24], [8.7, 5.3, 6.25], [4.71, 7.43, 9.33], [4.57, 1.82, 3.34], [4.03, 6.59, 6.66], [9.75, 1.13, 3.2], [0.24, 1.73, 9.35], [6.57, 0.52, 7.63], [1.7, 4.71, 6.48], [1.9, 8.35, 8.57], [9.35, 9.39, 7.98], [8.9, 2.89, 1.37], [6.22, 1.38, 0.37], [7.13, 3.4, 8.15], [7.16, 2.86, 5.12], [7.52, 8.63, 3.46], [9.91, 4.45, 8.87], [1.47, 10.21, 0.75], [1.49, 2.96, 3.88], [3.18, 4.5, 2.26], [8.78, 9.77, 0.53], [4.69, 7.35, 3.58], [0.7, 7.35, 5.97], [1.02, 1.19, 6.19]], "O": [[9.72, 0.26, 6.43], [1.54, 1.65, 0.24], [4.54, 1.01, 9.97], [7.63, 9.39, 7.64], [3.83, 1.86, 6.96], [8.51, 1.83, 4.27], [1.49, 4.94, 3.57], [1.17, 1.79, 7.89], [5.89, 2.9, 3.82], [8.04, 6.76, 6.89], [8.97, 8.25, 9.52], [7.09, 9.35, 4.98], [4.59, 8.65, 0.41], [5.56, 6.84, 7.82], [0.14, 5.66, 6.17], [6.38, 5.47, 2.8], [9.36, 5.8, 9.76], [3.35, 7.66, 7.98], [7.09, 2.78, 1.21], [5.25, 0.95, 1.99], [9.15, 1.08, 1.52], [5.89, 8.31, 2.76], [8.16, 8.47, 1.75], [0.72, 7.77, 4.25], [0.23, 2.91, 2.59], [2.66, 10.22, 2.07], [9.2, 9.69, 3.69], [6.61, 4.61, 9.3], [3.64, 6.03, 3.01], [2.24, 9.77, 9.48], [1.44, 7.13, 9.76], [1.34, 3.09, 5.66], [0.51, 8.32, 7.43], [3.15, 8.29, 3.78], [6.98, 10.05, 0.3], [2.33, 6.6, 5.77], [0.22, 9.07, 1.24], [5.07, 7.12, 5.29], [4.11, 3.45, 8.89], [6.33, 7.11, 10.23], [7.18, 1.43, 6.24], [3.15, 2.94, 3.2], [1.84, 4.7, 1.01], [6.16, 3.64, 6.67], [3.53, 4.8, 6.64], [9.57, 0.3, 9.3], [8.04, 4.48, 4.87], [9.58, 3.11, 9.95], [5.19, 9.8, 7.08], [8.46, 7.12, 3.84], [0.14, 6.66, 1.9], [2.26, 10.11, 5.95], [1.35, 4.69, 8.36], [6.78, 1.82, 8.86], [1.12, 1.05, 4.09], [3.9, 5.91, 9.87], [4.66, 3.98, 1.33], [4.07, 0.58, 4.42], [8.7, 4.09, 7.6], [8.86, 4.59, 2.12]], "Sc": [[3.01, 1.68, 8.96], [7.6, 6.52, 8.91], [6.5, 8.1, 6.45]]}}, "density": {"method": "The volume that VASP's r²SCAN+rVV10 gave after the learned potential's quench.", "known_error": "It was 4% from the measured density (root mean square) in 45 oxide glasses and dense films.", "g_per_cm3": 3.21}, "thermal_conductivity": {"method": "Calculated by the harmonic theory of Allen and Feldman, in r²SCAN+rVV10 without spin, by our plane-wave PAW DFT code. That relaxed the cell's atoms again at its volume, to 0.003 eV/Å, and found its force constants by perturbation theory, at 500 eV and Γ. They were interpolated to 4×4×4 wavevectors, with the long-ranged forces of the Born charges. A mode's diffusivity sums its couplings to the others by the heat flux, and we gave that sum's delta function a Gaussian's standard deviation of 1.5 meV, which is four spacings of the lower half of the modes. The modes have Bose–Einstein statistics, and the structure is frozen at every temperature. Anharmonicity, the long free paths of sound waves, any electrons' heat and a film's interfaces are left out.", "known_error": "It usually reads low, and it failed its check on films. For about 55 bulk oxide glasses at room temperature, it gave a median 0.8 of the measured value, and 0.65 to 1.1 for eight in ten. About a quarter of those were measured as diffusivities, which we multiplied by our own heat capacities. For 19 oxide and nitride films the median was 0.8 too, but that range was 0.5 to 1.6, and it predicted the changes between one laboratory's films no better than assuming none. In–Zn and In–Ga–Zn oxides read 0.45 to 0.75, and no oxide of Hf or Zr could be checked. Other temperatures are nearly unchecked, and the cold values can be much lower still, as Si₃N₄'s was at 100 K.", "cautions": ["Some of these results are doubtful; see the notes after them."], "at_300_k_w_per_m_k": 1.52, "along_x_y_and_z_at_300_k_w_per_m_k": [1.6, 1.45, 1.51], "by_temperature_w_per_m_k": {"100 K": 0.573, "150 K": 0.915, "200 K": 1.18, "250 K": 1.38, "300 K": 1.52, "400 K": 1.71, "500 K": 1.81, "600 K": 1.88}, "notes_on_the_results": {"cautions": ["In this cell, halving or doubling the Gaussian changes the value at 100 K by 13%."]}}, "dielectric_response": {"method": "Perturbation theory in r²SCAN+rVV10 by our DFT code, on a shifted 2×2×2 mesh, with the ions' part from the harmonic modes at Γ. One soft mode can dominate that part in a cell.", "known_error": "These weren't themselves checked against measurements. In 356 oxide cells both constants were a median 2% above those of a method in VASP, whose static constant erred by about 25% against measured oxides. That one was 1.6 to 1.8 times too high for five of nine films with much La or Zr, and only 0.4 to 0.6 of the four highest measured constants, those of Nb₂O₅, SrTa₂O₆, LaLuO₃ and a bismuth borate.", "electronic_dielectric_constant": 2.92, "static_dielectric_constant": 8.88, "mean_born_charges_e": {"Al": 2.78, "O": -1.89, "Sc": 3.47}}, "run_times": ["r²SCAN+rVV10 relaxation, perturbation theory with a field and Allen–Feldman sums in our DFT code (100 atoms): 336 s on 16 vCPUs (AMD EPYC)."]}